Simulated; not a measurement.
{"material": "Sr₀.₅Pb₀.₅ZrO₃/Sr₀.₅Ca₀.₅Zr₀.₇₅Sn₀.₂₅O₃ on Sr₀.₅Ca₀.₅Zr₀.₇₅Sn₀.₂₅O₃(001)", "family": "junctions of perovskite oxides", "design": {"substrate": "Sr0.5Ca0.5Zr0.75Sn0.25O3", "face": "001", "first": "Sr0.5Pb0.5ZrO3", "second": "Sr0.5Ca0.5Zr0.75Sn0.25O3"}, "junction": "Sr₀.₅Pb₀.₅ZrO₃/Sr₀.₅Ca₀.₅Zr₀.₇₅Sn₀.₂₅O₃ on Sr₀.₅Ca₀.₅Zr₀.₇₅Sn₀.₂₅O₃(001)", "structure": "perovskite", "substrate": "Sr₀.₅Ca₀.₅Zr₀.₇₅Sn₀.₂₅O₃", "face": "(001)", "method": {"program": "dft", "version": "0.2.0 for most permittivities and relaxations of superlattices", "settings": "PAW at 520 eV. Each layer is relaxed in r²SCAN as a strained bulk crystal. Its band edges are those of a dielectric-dependent hybrid, which is PBE0 with its share of exact exchange set once to the inverse of the layer's electronic permittivity in r²SCAN. r²SCAN adds the shifts from a finer k-mesh and from spin–orbit coupling. The potentials at the atoms of an r²SCAN superlattice line up the two layers, whose middles are held while the interfaces relax, and the barriers are the mean of its two interfaces'."}, "check_against_measurements": {"summary": "The barrier for holes was compared with five measured junctions (Schafranek et al., 2011; Treske et al., 2015; Baniecki et al., 2017; Kim et al., 2019; Hoffmann et al., 2026), which are too few for a verdict. Two of the five are photoemission values that their authors think 0.3 and 0.4 eV too small, and two more junctions were left out since laboratories disagree. Its mean error was 0.58 eV in a value, more than the measured values' mean size of 0.34 eV, and 0.43 eV in a change between two junctions, which beats predicting no change (0.73 eV) only through one of the five. Two barriers calculated as 1.1 eV were measured as 0.16 and 0.30 eV, and one calculated as −0.54 eV as 0.15 eV. HSE06, which hadn't been chosen beforehand, did better on the same five, with 0.37 eV in a value and 0.16 eV in a change. The barrier for electrons did worse than predicting no change, with a mean error of 1.2 eV on six junctions, whose values were derived from valence offsets and gaps, or from tunnelling fits that their authors call underestimates (Kim et al., 2017 and 2019; Cho et al., 2021). Alloys and the gaps are unchecked.", "properties": {"barrier for holes": {"bar": "missed, with too few cases, an error in a change of 0.43 eV, against a bar of 0.35 and 0.73 for predicting no change, and an error in a value of 0.58 eV, against a bar of 0.17", "least_change_taken_as_resolved": "0.75 eV"}}, "failed": {"barrier for electrons": "an error in a change of 0.83 eV, against a bar of 0.13 and 0.27 for predicting no change"}}, "warnings": "An alloy is one small ordered cell, the interfaces are undoped, and the atoms don't vibrate. Whether a layer could be grown, or would relax its strain, separate or take another structure, is untested. Each bulk layer keeps a centre of inversion, so a ferroelectric is calculated unpolarised. The superlattice's free planes can polarise. In five junctions with a titanate, barring their moves in the plane changed the r²SCAN line-up by up to 0.05 eV. Relaxed in the DFT code's r²SCAN, eleven alloys' lattice constants lay from 0.1% below to 0.8% above the interpolated ones, so an alloy's strains can be out by that much. Two B cations in equal amounts are in rock-salt order, whose gap may be far from a random alloy's. The layers share an AO plane at one interface and a BO₂ plane at the other, and the barriers are the mean of the two. Those planes leave no charge even where the cations' valences differ, so any electron gas is left out.", "definitions": "The barrier for electrons is the second layer's conduction edge less the first's, and that for holes is the first's valence edge less the second's. Of the four methods, the last is the result, and the only one that the check against measurements speaks of. The substrate only sets the lattice in the plane. Strain is positive under tension, against a lattice that in an alloy is interpolated linearly between calculated ones.", "barriers_from_the_first_layer_into_the_second_eV": {"r²SCAN": {"electrons": 0.485, "holes": 0.938}, "HSE06": {"electrons": 0.511, "holes": 1.246}, "dielectric-dependent hybrid": {"electrons": 0.663, "holes": 1.457}, "that hybrid with spin–orbit coupling": {"electrons": 0.808, "holes": 1.464}}, "calculated_alignment": "straddling (type I)", "layers": [{"material": "Sr₀.₅Pb₀.₅ZrO₃", "is_an_ordered_model_of_an_alloy": true, "strains_along_the_cell_vectors_in_the_plane_percent": [-1.85, -1.85], "principal_strains_in_the_plane_percent": [-1.85, -1.85], "strain_along_the_growth_percent": 1.61, "mean_bonds_A": {"Zr–O": 2.093}, "mean_B_O_B_angles_degrees": {"in the plane": 153.9, "across the plane": 160.2}, "electronic_permittivity_r2scan": 5.05, "share_of_exact_exchange": 0.198, "orbitals_of_the_edges_r2scan": {"valence": {"O 2p": 0.751, "Pb 6s": 0.241}, "conduction": {"O 2p": 0.015, "Zr 4d": 0.943, "Pb 6p": 0.036}}, "gap_eV": {"r²SCAN": 3.257, "HSE06": 3.992, "dielectric-dependent hybrid": 4.306, "that hybrid with spin–orbit coupling": 4.151}, "structure_before_relaxing_A": {"symbols": ["O", "O", "O", "O", "O", "O", "O", "O", "O", "O", "O", "O", "Zr", "Zr", "Zr", "Zr", "Sr", "Pb", "Sr", "Pb"], "cell": [[5.721, 0.0, 0.0], [0.0, 5.721, 0.0], [0.0, 0.0, 8.336016]], "positions": [[1.287225, 1.573275, -0.208412], [4.147725, 1.287225, 0.208412], [1.573275, 4.433775, -0.208412], [4.433775, 4.147725, 0.208412], [0.286034, 0.0, 2.084004], [2.574466, 2.8605, 2.084004], [1.287225, 1.573275, 4.37642], [4.147725, 1.287225, 3.959596], [1.573275, 4.433775, 4.37642], [4.433775, 4.147725, 3.959596], [-0.286034, 0.0, 6.252012], [3.146534, 2.8605, 6.252012], [0.0, 0.0, 0.0], [2.8605, 2.8605, 0.0], [0.0, 0.0, 4.168008], [2.8605, 2.8605, 4.168008], [2.8605, 0.0, 2.084004], [0.0, 2.8605, 2.084004], [2.8605, 0.0, 6.252012], [0.0, 2.8605, 6.252012]]}, "structure_after_relaxing_A": {"symbols": ["O", "O", "O", "O", "O", "O", "O", "O", "O", "O", "O", "O", "Zr", "Zr", "Zr", "Zr", "Sr", "Pb", "Sr", "Pb"], "cell": [[5.721, 0.0, 0.0], [0.0, 5.721, 0.0], [0.0, 0.0, 8.375699]], "positions": [[1.185924, 1.676061, 8.052074], [3.999481, 1.141851, 0.216272], [1.721519, 4.579149, 8.159427], [4.535076, 4.044939, 0.323625], [0.352058, 0.092528, 2.093925], [2.49687, 2.899812, 2.093925], [1.185924, 1.676061, 4.511474], [3.999481, 1.141851, 3.971577], [1.721519, 4.579149, 4.404121], [4.535076, 4.044939, 3.864225], [5.368942, -0.092528, 6.281774], [3.22413, 2.821188, 6.281774], [0.0, -0.0, -0.0], [2.8605, 2.8605, -0.0], [0.0, -0.0, 4.187849], [2.8605, 2.8605, 4.187849], [2.888877, -0.14942, 2.093925], [0.006895, 2.753614, 2.093925], [2.832123, 0.14942, 6.281774], [-0.006895, 2.967386, 6.281774]]}}, {"material": "Sr₀.₅Ca₀.₅Zr₀.₇₅Sn₀.₂₅O₃", "is_an_ordered_model_of_an_alloy": true, "strains_along_the_cell_vectors_in_the_plane_percent": [0.0, 0.0], "principal_strains_in_the_plane_percent": [0.0, 0.0], "strain_along_the_growth_percent": 0.22, "mean_bonds_A": {"Zr–O": 2.096, "Sn–O": 2.073}, "mean_B_O_B_angles_degrees": {"in the plane": 151.3, "across the plane": 151.1}, "electronic_permittivity_r2scan": 4.15, "share_of_exact_exchange": 0.241, "orbitals_of_the_edges_r2scan": {"valence": {"O 2p": 0.989}, "conduction": {"O 2p": 0.04, "Zr 4d": 0.957}}, "gap_eV": {"r²SCAN": 4.68, "HSE06": 5.749, "dielectric-dependent hybrid": 6.426, "that hybrid with spin–orbit coupling": 6.423}, "structure_before_relaxing_A": {"symbols": ["O", "O", "O", "O", "O", "O", "O", "O", "O", "O", "O", "O", "Zr", "Zr", "Zr", "Sn", "Sr", "Ca", "Sr", "Ca"], "cell": [[5.721, 0.0, 0.0], [0.0, 5.721, 0.0], [0.0, 0.0, 8.09]], "positions": [[1.287225, 1.573275, -0.202268], [4.147725, 1.287225, 0.202268], [1.573275, 4.433775, -0.202268], [4.433775, 4.147725, 0.202268], [0.286025, 0.0, 2.0225], [2.574475, 2.8605, 2.0225], [1.287225, 1.573275, 4.247268], [4.147725, 1.287225, 3.842732], [1.573275, 4.433775, 4.247268], [4.433775, 4.147725, 3.842732], [-0.286025, 0.0, 6.0675], [3.146525, 2.8605, 6.0675], [0.0, 0.0, 0.0], [2.8605, 2.8605, 0.0], [0.0, 0.0, 4.045], [2.8605, 2.8605, 4.045], [2.8605, 0.0, 2.0225], [0.0, 2.8605, 2.0225], [2.8605, 0.0, 6.0675], [0.0, 2.8605, 6.0675]]}, "structure_after_relaxing_A": {"symbols": ["O", "O", "O", "O", "O", "O", "O", "O", "O", "O", "O", "O", "Zr", "Zr", "Zr", "Sn", "Sr", "Ca", "Sr", "Ca"], "cell": [[5.721, 0.0, 0.0], [0.0, 5.721, 0.0], [0.00045, 0.023821, 8.10761]], "positions": [[1.143151, 1.744307, 7.669863], [4.009759, 1.152088, 0.274727], [1.711692, 4.592732, 7.832883], [4.5783, 4.000514, 0.437747], [0.430525, 0.274292, 2.029185], [2.323005, 2.906331, 2.045055], [1.189745, 1.703227, 4.484973], [4.047513, 1.220453, 3.766906], [1.673937, 4.524368, 4.340704], [4.531705, 4.041593, 3.622637], [5.290926, -0.250471, 6.078425], [3.398445, 2.838489, 6.062556], [0.0, 0.0, 0.0], [2.8605, 2.8605, 0.0], [0.000225, 0.01191, 4.053805], [2.860725, 2.87241, 4.053805], [2.892806, -0.199786, 2.040962], [-0.036123, 2.655482, 2.049078], [2.828645, 0.223607, 6.066648], [0.036573, 3.089338, 6.058532]]}}], "superlattice": {"thicknesses_A": {"Sr₀.₅Ca₀.₅Zr₀.₇₅Sn₀.₂₅O₃": 22.3, "Sr₀.₅Pb₀.₅ZrO₃": 27.2}, "atoms_held": [1, 3, 6, 8, 11, 14, 17, 20, 23, 26, 29, 31, 34, 36, 39, 42, 45, 48, 51, 53, 56, 59, 63, 66, 70, 73, 76, 79, 82, 85, 89, 92, 95, 98, 102, 105, 108, 111, 115, 118], "structure_before_relaxing_A": {"symbols": ["O", "O", "O", "O", "O", "O", "O", "O", "O", "O", "O", "O", "O", "O", "O", "O", "O", "O", "O", "O", "O", "O", "O", "O", "O", "O", "O", "O", "O", "O", "O", "O", "O", "Zr", "Zr", "Zr", "Zr", "Zr", "Zr", "Zr", "Zr", "Sn", "Sn", "Sn", "Sr", "Sr", "Sr", "Ca", "Ca", "Ca", "Sr", "Sr", "Ca", "Ca", "Ca", "O", "O", "O", "O", "O", "O", "O", "O", "O", "O", "O", "O", "O", "O", "O", "O", "O", "O", "O", "O", "O", "O", "O", "O", "O", "O", "O", "O", "O", "O", "O", "O", "O", "O", "O", "O", "O", "O", "O", "Zr", "Zr", "Zr", "Zr", "Zr", "Zr", "Zr", "Zr", "Zr", "Zr", "Zr", "Zr", "Zr", "Sr", "Sr", "Sr", "Pb", "Pb", "Pb", "Sr", "Sr", "Sr", "Sr", "Pb", "Pb", "Pb"], "cell": [[5.721, 0.0, 0.0], [0.0, 5.721, 0.0], [0.001237, 0.065508, 49.516949]], "positions": [[1.143938, 1.785994, 49.079202], [1.143151, 1.744307, 7.669863], [1.143601, 1.768128, 15.777473], [4.010209, 1.175909, 8.382337], [4.010659, 1.19973, 16.489947], [1.712479, 4.634419, 49.242222], [1.711692, 4.592732, 7.832883], [1.712142, 4.616553, 15.940493], [4.57875, 4.024335, 8.545357], [4.5792, 4.048156, 16.652967], [0.430525, 0.274292, 2.029185], [0.430975, 0.298113, 10.136795], [0.431425, 0.321934, 18.244405], [2.323005, 2.906331, 2.045055], [2.323455, 2.930152, 10.152665], [2.323905, 2.953973, 18.260275], [1.189745, 1.703227, 4.484973], [1.190195, 1.727048, 12.592583], [1.190645, 1.750869, 20.700193], [4.047513, 1.220453, 3.766906], [4.047963, 1.244274, 11.874516], [4.048413, 1.268095, 19.982126], [1.673937, 4.524368, 4.340704], [1.674387, 4.548189, 12.448314], [1.674837, 4.57201, 20.555924], [4.531705, 4.041593, 3.622637], [4.532155, 4.065414, 11.730247], [4.532605, 4.089235, 19.837857], [5.290926, 5.470529, 6.078425], [5.291376, 5.49435, 14.186035], [3.398445, 2.838489, 6.062556], [3.398895, 2.86231, 14.170166], [3.399345, 2.886131, 22.277776], [-0.0, 0.0, -0.0], [0.00045, 0.023821, 8.10761], [0.0009, 0.047642, 16.21522], [2.86095, 2.884321, 8.10761], [2.8614, 2.908142, 16.21522], [0.000225, 0.01191, 4.053805], [0.000675, 0.035731, 12.161415], [0.001125, 0.059552, 20.269025], [2.860725, 2.87241, 4.053805], [2.861175, 2.896231, 12.161415], [2.861625, 2.920052, 20.269025], [2.892806, 5.521214, 2.040962], [2.893256, 5.545035, 10.148572], [2.893706, 5.568856, 18.256182], [5.684877, 2.655482, 2.049078], [5.685327, 2.679303, 10.156688], [5.685777, 2.703124, 18.264298], [2.828645, 0.223607, 6.066648], [2.829095, 0.247428, 14.174258], [0.036573, 3.089338, 6.058532], [0.037023, 3.113159, 14.166142], [0.037473, 3.13698, 22.273752], [1.187162, 1.741569, 24.066227], [1.187162, 1.741569, 32.441926], [1.187162, 1.741569, 40.817625], [4.000718, 1.207359, 24.606124], [4.000718, 1.207359, 32.981823], [4.000718, 1.207359, 41.357522], [3.999481, 1.141851, 0.216272], [1.722756, 4.644657, 24.17358], [1.722756, 4.644657, 32.549279], [1.722756, 4.644657, 40.924978], [4.536314, 4.110447, 24.713477], [4.536314, 4.110447, 33.089176], [4.536314, 4.110447, 41.464875], [4.535076, 4.044939, 0.323625], [0.353296, 0.158036, 26.483777], [0.353296, 0.158036, 34.859476], [0.353296, 0.158036, 43.235175], [2.498107, 2.96532, 26.483777], [2.498107, 2.96532, 34.859476], [2.498107, 2.96532, 43.235175], [1.187162, 1.741569, 28.901326], [1.187162, 1.741569, 37.277025], [1.187162, 1.741569, 45.652724], [4.000718, 1.207359, 28.361429], [4.000718, 1.207359, 36.737128], [4.000718, 1.207359, 45.112827], [1.722756, 4.644657, 28.793973], [1.722756, 4.644657, 37.169672], [1.722756, 4.644657, 45.545371], [4.536314, 4.110447, 28.254077], [4.536314, 4.110447, 36.629776], [4.536314, 4.110447, 45.005475], [5.37018, 5.69398, 22.295927], [5.37018, 5.69398, 30.671626], [5.37018, 5.69398, 39.047325], [5.37018, 5.69398, 47.423024], [3.225368, 2.886696, 30.671626], [3.225368, 2.886696, 39.047325], [3.225368, 2.886696, 47.423024], [0.001238, 0.065508, 24.389852], [0.001238, 0.065508, 32.765551], [0.001238, 0.065508, 41.14125], [2.861737, 2.926008, 24.389852], [2.861738, 2.926008, 32.765551], [2.861738, 2.926008, 41.14125], [2.8605, 2.8605, 0.0], [0.001238, 0.065508, 28.577701], [0.001238, 0.065508, 36.9534], [0.001238, 0.065508, 45.329099], [2.861738, 2.926008, 28.577701], [2.861738, 2.926008, 36.9534], [2.861738, 2.926008, 45.329099], [2.890114, 5.637088, 26.483777], [2.890114, 5.637088, 34.859476], [2.890114, 5.637088, 43.235175], [0.008133, 2.819122, 26.483777], [0.008133, 2.819122, 34.859476], [0.008133, 2.819122, 43.235175], [2.83336, 0.214928, 22.295927], [2.83336, 0.214928, 30.671626], [2.83336, 0.214928, 39.047325], [2.83336, 0.214928, 47.423024], [5.715342, 3.032894, 30.671626], [5.715342, 3.032894, 39.047325], [5.715342, 3.032894, 47.423024]]}, "structure_after_relaxing_A": {"symbols": ["O", "O", "O", "O", "O", "O", "O", "O", "O", "O", "O", "O", "O", "O", "O", "O", "O", "O", "O", "O", "O", "O", "O", "O", "O", "O", "O", "O", "O", "O", "O", "O", "O", "Zr", "Zr", "Zr", "Zr", "Zr", "Zr", "Zr", "Zr", "Sn", "Sn", "Sn", "Sr", "Sr", "Sr", "Ca", "Ca", "Ca", "Sr", "Sr", "Ca", "Ca", "Ca", "O", "O", "O", "O", "O", "O", "O", "O", "O", "O", "O", "O", "O", "O", "O", "O", "O", "O", "O", "O", "O", "O", "O", "O", "O", "O", "O", "O", "O", "O", "O", "O", "O", "O", "O", "O", "O", "O", "O", "Zr", "Zr", "Zr", "Zr", "Zr", "Zr", "Zr", "Zr", "Zr", "Zr", "Zr", "Zr", "Zr", "Sr", "Sr", "Sr", "Pb", "Pb", "Pb", "Sr", "Sr", "Sr", "Sr", "Pb", "Pb", "Pb"], "cell": [[5.721, 0.0, 0.0], [0.0, 5.721, 0.0], [0.001237, 0.065508, 49.516949]], "positions": [[1.188599, 1.746185, 49.179646], [1.143151, 1.744307, 7.669863], [1.14304, 1.76842, 15.783748], [4.010209, 1.175909, 8.382337], [4.006803, 1.196964, 16.494261], [1.755656, 4.666212, 49.266644], [1.711692, 4.592732, 7.832883], [1.711697, 4.616927, 15.948785], [4.57875, 4.024335, 8.545357], [4.579693, 4.047708, 16.663363], [0.412498, 0.251228, 2.023135], [0.430975, 0.298113, 10.136795], [0.425208, 0.324385, 18.259913], [2.326565, 2.906414, 2.050201], [2.323455, 2.930152, 10.152665], [2.328452, 2.954761, 18.272937], [1.188378, 1.702651, 4.473062], [1.190195, 1.727048, 12.592583], [1.184782, 1.759511, 20.721744], [4.049198, 1.220642, 3.765438], [4.047963, 1.244274, 11.874516], [4.041729, 1.265089, 20.006751], [1.678263, 4.526407, 4.341367], [1.674387, 4.548189, 12.448314], [1.675221, 4.574873, 20.574505], [4.535056, 4.034716, 3.622519], [4.532155, 4.065414, 11.730247], [4.533644, 4.089378, 19.871553], [5.290823, 5.468092, 6.077724], [5.291376, 5.49435, 14.186035], [3.398162, 2.835928, 6.063481], [3.398895, 2.86231, 14.170166], [3.387803, 2.889464, 22.302158], [0.002141, -0.037129, -0.01406], [0.00045, 0.023821, 8.10761], [0.000343, 0.049385, 16.223398], [2.86095, 2.884321, 8.10761], [2.861832, 2.908191, 16.221481], [-0.000942, 0.003098, 4.050396], [0.000675, 0.035731, 12.161415], [0.001241, 0.068496, 20.29427], [2.863498, 2.874539, 4.055893], [2.861175, 2.896231, 12.161415], [2.85691, 2.917673, 20.288311], [2.888006, 5.542867, 2.028879], [2.893256, 5.545035, 10.148572], [2.894017, 5.567921, 18.271617], [5.690585, 2.628643, 2.053156], [5.685327, 2.679303, 10.156688], [5.686715, 2.710068, 18.283099], [2.828573, 0.224537, 6.066292], [2.829095, 0.247428, 14.174258], [0.036227, 3.085812, 6.056099], [0.037023, 3.113159, 14.166142], [0.028864, 3.158911, 22.301378], [1.139611, 1.789448, 23.918562], [1.187162, 1.741569, 32.441926], [1.18592, 1.741692, 40.817582], [3.964155, 1.188414, 24.606771], [4.000718, 1.207359, 32.981823], [4.000666, 1.207602, 41.358213], [4.046075, 1.177556, 0.256649], [1.679126, 4.618572, 24.110252], [1.722756, 4.644657, 32.549279], [1.722788, 4.645088, 40.925318], [4.538072, 4.107796, 24.692294], [4.536314, 4.110447, 33.089176], [4.535611, 4.110122, 41.465678], [4.579378, 4.005436, 0.441891], [0.372076, 0.150289, 26.462512], [0.353296, 0.158036, 34.859476], [0.355102, 0.161024, 43.23539], [2.496219, 2.973171, 26.454487], [2.498107, 2.96532, 34.859476], [2.492565, 2.963064, 43.23678], [1.193024, 1.738657, 28.90091], [1.187162, 1.741569, 37.277025], [1.195436, 1.731877, 45.667847], [4.00345, 1.210879, 28.344593], [4.000718, 1.207359, 36.737128], [4.005892, 1.217389, 45.105885], [1.718613, 4.641459, 28.780119], [1.722756, 4.644657, 37.169672], [1.71439, 4.641106, 45.551361], [4.530187, 4.120353, 28.227474], [4.536314, 4.110447, 36.629776], [4.52254, 4.123305, 44.985087], [5.316622, 5.543483, 22.328082], [5.373325, 5.69596, 30.663266], [5.37018, 5.69398, 39.047325], [5.343314, 5.71729, 47.421402], [3.224742, 2.890122, 30.661777], [3.225368, 2.886696, 39.047325], [3.230055, 2.883554, 47.429743], [-0.001983, 0.104092, 24.372858], [0.001238, 0.065508, 32.765551], [0.000915, 0.065265, 41.141895], [2.862566, 2.929297, 24.343392], [2.861738, 2.926008, 32.765551], [2.859606, 2.926045, 41.143853], [2.86114, 2.860787, 0.015442], [0.006547, 0.072185, 28.563644], [0.001238, 0.065508, 36.9534], [-0.005293, 0.060416, 45.328286], [2.858605, 2.921423, 28.557553], [2.861738, 2.926008, 36.9534], [2.865693, 2.93359, 45.334635], [2.900401, 5.616244, 26.480848], [2.890114, 5.637088, 34.859476], [2.889373, 5.640217, 43.234783], [-0.008838, 2.866376, 26.448365], [0.008133, 2.819122, 34.859476], [0.0041, 2.818181, 43.231528], [2.831502, 0.246343, 22.324236], [2.833005, 0.211491, 30.663957], [2.83336, 0.214928, 39.047325], [2.823165, 0.238681, 47.402098], [5.716029, 3.030307, 30.665275], [5.715342, 3.032894, 39.047325], [5.739921, 2.980302, 47.437057]]}}, "run_times": ["r²SCAN relaxation of a strained layer in the DFT code, 4 runs (20 atoms): 44 to 222 s each on 16 vCPUs (AMD EPYC, Intel Xeon).", "r²SCAN bands and permittivity of a strained layer in the DFT code, 2 runs (20 atoms): 138 to 219 s each on 16 vCPUs (Intel Xeon).", "r²SCAN, HSE06, dielectric-dependent hybrid and spin–orbit levels of a strained layer in the DFT code, 2 runs (20 atoms): 173 to 210 s each on 16 vCPUs (AMD EPYC, Intel Xeon).", "r²SCAN relaxation of the superlattice (120 atoms): 301 s on 16 vCPUs (Intel Xeon)."]}